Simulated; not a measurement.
{"fragment": "H", "formula": "H", "covered_by": "C*, 10 in the cell, or 9.0 a nm²", "face": "Mo(321)", "about": "Part of a network of reactions for the thermal atomic layer deposition of Mo on itself. The slab was cut from the crystal at rev-vdW-DF2's lattice (a = 3.149 Å), and is 8.2 Å thick, with its lowest 45% of atoms held. It has narrow (110) terraces, between close-packed steps. In rev-vdW-DF2's tests of this slab with Cl, CO and an adatom, a finer k-mesh than the energies' moved an energy of adsorption by up to 0.02 eV (0.9%), a wider cell (where the site was the same) by 0.010 eV (0.5%), and more held layers by 0.007 eV (0.4%), where the percentages are of those energies' mean size.", "method": "Plane-wave PAW DFT in our DFT code. rev-vdW-DF2 made the structures and vibrations, from starts that learned potentials proposed, and r²SCAN+rVV10, optB88-vdW and RPBE are single points on those structures. optB88-vdW is close kin to rev-vdW-DF2, so their agreement shows little. RPBE has no dispersion, so it binds large fragments too weakly, to the slab and to each other. A star marks what is adsorbed. Energies are electronic, with no zero-point energy unless they say so. PET-MAD ran with D3 dispersion. The slab is Mo66, with its lowest 30 atoms held, in a cell of 1.11 nm² by 22.5 Å, with a dipole correction. Its k-mesh is 2×2 shifted for structures and 3×3 for energies, which are extrapolated from a Gaussian smearing of 0.2 eV. Each energy had a search for lower electronic states. rev-vdW-DF2's also tested for a magnet, and the other methods have spin only where it found one. In a bond or a structure the slab's atoms are marked (s) and the layer's (l), and z is from the slab's highest atom under the layer alone. Atoms count as bonded within 1.22 times the sum of their covalent radii plus 0.1 Å, and hollows of different stacking aren't told apart. Wavenumbers are with the slab held still, so by the reduced mass the stretch of a bond to one of its atoms is too low, by up to about half where that atom is much the lighter. The layer is held still too, so the stretch of a heavy atom's bond to one of its light atoms can be several times too low. The layer's copies are spectators, and whatever the equation names is added to them. Every structure has that same count, which stay whole on the slab but are arranged anew, and its energy is taken against the layer alone, as its own search arranged it, which needn't be the lowest way. What is added can squeeze the spectators into the rest of a small cell, which can cost more than on a wide face at this coverage. Only a metal atom that is added, bare or in a complex, may bond to spectators, and not if one of its ligands is their like. Any other bond to one counts as another species, and so as another step. Whether such a layer would form, or last at a process's temperature, isn't tested here.", "the_layer_alone_in_rev-vdW-DF2": {"copies_by_their_bonds": {"C to 5 Mo": 8, "C to 4 Mo": 2}, "it_rebuilds_the_face": "It moves atoms of the slab by up to about 1.4 Å."}, "known_errors": ["Against 9 binding energies of H, O and small molecules on Ru, Rh and Ir, derived from measurements, the mean absolute error was 0.33 eV (29% of the mean size) in rev-vdW-DF2, 0.49 (43%) in r²SCAN+rVV10, 0.33 (29%) in optB88-vdW and 0.29 (25%) in RPBE. In rev-vdW-DF2, all of them were too strong. RPBE's error is mostly that of NH₃ and two alkanes, which it binds too weakly or not at all. In rev-vdW-DF2, 7 differences between them of over 0.2 eV (0.61 on average) were 25% off, and 100% had the right sign. So rev-vdW-DF2 missed our pass mark (0.2 eV and 25%, with differences under 50% off and 85% right in sign). Trends between faces are barely tested. No measured case had a halogen, a precursor or a large ligand, or was on Mo or a compound.", "That check is of clean faces. Among spectators only two values were checked, water's binding among O on Ru and CO's barrier to burning among O on Rh (with 0.44 of a layer, against the measured 0.5), and the mean absolute error was 0.18 eV (20% of the mean size) in rev-vdW-DF2, 0.33 (37%) in r²SCAN+rVV10, 0.18 (21%) in optB88-vdW and 0.27 (30%) in RPBE. These are too few for a pass.", "A lower arrangement may exist. A fragment that is no step's reactant has seldom had such a start.", "Of 161 random states and tops on covered faces, a search twice as long from another seed found one lower by over 0.1 eV for 29 (18%), by 1.12 eV at most, and only a higher one for 25. It found one for 1 of the 2 that had none.", "In 14 random cases with no spin in the narrower cells, VASP's r²SCAN+rVV10 gave the saddles' heights over their two ends within 0.008 eV of this program's on average (1.0% of their mean size), and 0.04 eV at worst."], "search": "The learned potential PET-MAD relaxed 124 starts, and then 64 changes to the lowest. Some were set aside, as two spectators came within bonding distance (19 starts); it bonded to a spectator (9 starts); one of the slab's atoms left its site (1 start). Another learned potential relaxed the lowest again. DFT relaxed 5 of the proposed structures.", "reaction": "0.5 H2(g) → H*", "its_energy_eV": {"covered": {"rev-vdW-DF2": -0.59, "r²SCAN+rVV10": -0.66, "optB88-vdW": -0.56, "RPBE": -0.43, "range": "0.23 eV, 41% of their mean size (0.10 eV without RPBE)", "signs": "agree"}, "clean": {"rev-vdW-DF2": -0.77, "r²SCAN+rVV10": -0.9, "optB88-vdW": -0.75, "RPBE": -0.69}}, "rise_from_the_clean_face_eV": {"rev-vdW-DF2": 0.18, "r²SCAN+rVV10": 0.24, "optB88-vdW": 0.19, "RPBE": 0.26, "range": "0.08 eV, 37% of their mean size (0.06 eV without RPBE)", "signs": "agree"}, "in_rev-vdW-DF2": {"bonded": "H to 2 Mo", "bonded_on_the_clean_face": "H to 2 Mo", "bonds_to_the_slab_Å": {"H1–Mo(s)": [1.89, 1.9]}, "bader_charge_e": -0.41, "work_function_eV": {"the_layer_alone": 4.59, "with_it": 4.64}, "wavenumbers_cm-1": "523 1177 1269", "to_the_nearest_spectators_Å": ["H1–C(l) 2.55", "H1–C(l) 2.65", "H1–C(l) 3.42"], "structure_Å": "H1 0.00 0.00 0.95; Mo(s) 0.03 1.67 0.05; Mo(s) 0.97 -0.92 -0.38; C(l) -1.97 0.97 -0.34; C(l) 2.09 1.01 -0.32; C(l) 1.13 -2.99 -0.28"}, "notes_on_the_results": {"doubts": ["H*, with the layer, moves an atom of the slab by about 1.39 Å, so it doesn't simply lie on the face as that was cut."]}, "run_times": ["a search for a fragment's layers with the learned potential PET-MAD (84 atoms): 1,923 s on 16 vCPUs (AMD EPYC).", "anneals by molecular dynamics, and relaxations with a learned potential, and not DFT (76 atoms): 107 s on one shared H100.", "relaxations with a learned potential, and not DFT, 2 runs (76 to 77 atoms): 2 s each on one shared H100.", "rev-vdW-DF2 relaxation of a slab in our DFT code, 10 runs (76 to 77 atoms): 44 to 163 s each on 16 vCPUs (AMD EPYC, Intel Xeon).", "rev-vdW-DF2 single point on a slab in our DFT code, with a search for lower electronic states, 4 runs (76 to 77 atoms): 53 to 824 s each on 16 vCPUs (AMD EPYC, Intel Xeon).", "a search for a fragment's poses with the learned potential PET-MAD (67 atoms): 62 s on 16 vCPUs (AMD EPYC).", "a search for a fragment's poses among spectators with the learned potential PET-MAD (77 atoms): 450 s on 16 vCPUs (AMD EPYC).", "r²SCAN+rVV10 single point on a slab in our DFT code, with a search for lower electronic states, 2 runs (76 to 77 atoms): 125 to 251 s each on 16 vCPUs (AMD EPYC).", "optB88-vdW single point on a slab in our DFT code, with a search for lower electronic states, 2 runs (76 to 77 atoms): 50 to 65 s each on 16 vCPUs (AMD EPYC).", "RPBE single point on a slab in our DFT code, with a search for lower electronic states, 2 runs (76 to 77 atoms): 34 to 55 s each on 16 vCPUs (AMD EPYC).", "rev-vdW-DF2 force constants of an adsorbate by finite differences in our DFT code (77 atoms): 98 s on 16 vCPUs (AMD EPYC)."]}